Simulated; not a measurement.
{"formula": "In2GeTe4", "space_group": "I-4", "property": "effective masses", "method": {"name": "r²SCAN+rVV10 without spin–orbit coupling or phonons, as the bare bands' conductivity masses, averaged over each edge's carriers at 300 K", "program": "The DFT code and BoltzTraP2 26.3.1", "known_error": "In our tests against HSE06 with spin–orbit coupling, r²SCAN's mean masses were 8% off for the electrons of 12 semiconductors and 13% off for the holes of nine, which were mostly too light."}, "notes": ["A carrier's mass is the harmonic mean over directions.", "The distance to the next band is the least at one k-point, among the states within 0.1 eV of the edge.", "Spin–orbit coupling on its heavy atoms can change the masses markedly.", "Coordinates of k are in the reciprocal axes of the conventional cell.", "The remaining notes are on the crystal's structure and ground state.", "Without spin–orbit coupling, a narrow gap in r²SCAN+rVV10 of a compound of Sb, Te, Hg or Tl can be too wide as well as too narrow."], "structure": {"cell": {"a": 6.387, "c": 12.404}, "sites": [["In", "2a", 0, 0, 0], ["In", "2c", 0, 0.5, 0.25], ["Ge", "2b", 0, 0, 0.5], ["Te", "8g", 0.2203, 0.7337, 0.8598]], "relaxed_in": "r²SCAN+rVV10", "starting_structure": "a calculated one from the Open Quantum Materials Database"}, "values": {"electron_mass_mₑ": 0.47, "electron_masses_by_direction_mₑ": {"in the ab plane": 0.39, "along c": 0.86}, "electron_density_of_states_mass_mₑ": 1.0, "effective_density_of_conduction_states_at_300_K_per_cm3": 2.7e+19, "conduction_bottom_at": "near k = (0, 0, 0.71)", "distance_to_the_next_conduction_band_eV": 0.18, "hole_mass_mₑ": 0.9, "hole_masses_by_direction_mₑ": {"in the ab plane": 0.7, "along c": 2.0}, "hole_density_of_states_mass_mₑ": 3.5, "effective_density_of_valence_states_at_300_K_per_cm3": 1.6e+20, "valence_top_at": "near k = (0.05, 0.37, 0)", "distance_to_the_next_valence_band_eV": 1.31}, "ground_state": {"method": "r²SCAN+rVV10", "program": "dft", "energy_above_hull_meV_per_atom": 111, "magnetic_order": "none"}, "run_times": {"this_property": ["r²SCAN+rVV10 single point with band energies, 2 runs (7 atoms, 5×5×5 k-mesh): 11 s (bands at 2 k-points) and 16 s (bands at 34 k-points) on 4 vCPUs (AMD EPYC).", "r²SCAN+rVV10 single point with band energies, 5 runs (7 atoms, 5×5×5 k-mesh): from 12 s (bands at 237 k-points) to 26 s (bands at 263 k-points) on 16 vCPUs, summing to 90 s.", "BoltzTraP2, band interpolation and Boltzmann transport (7 atoms, 6 bands, 742 irreducible k-points): 17 s on 4 vCPUs (Intel Xeon).", "Together these used 27 vCPU-minutes."]}}